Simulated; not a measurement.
{"formula": "La5CuIn4", "space_group": "P4/mmm", "property": "plasma frequency and Fermi velocity", "method": {"name": "r²SCAN", "program": "The DFT code and BoltzTraP2 26.3.1", "known_error": "In our tests on 28 metals, its plasma frequencies missed the measured ones by 13% in the median and were mostly too high, most of all in the magnets Fe and FeSn, at 1.7 and 2.6 times the measured."}, "notes": ["BoltzTraP2 interpolated the bands from 497 irreducible k-points. The sums over the Fermi surface are at 300 K, without spin–orbit coupling. The plasma frequency is Drude's, unscreened. All electrons are taken to have one mean free path λ, which isn't calculated. Correlations that make electrons heavier are left out.", "These are the figures of the magnetic order that is given, and can change much with that order."], "caution": "The crystal's structure or ground state is in some doubt; see the notes after the results.", "values": {"plasma_frequency_eV": 3.19, "rms_fermi_velocity_1e5_m_per_s": 3.78, "resistivity_times_mean_free_path_1e-16_ohm_m2": 23.1, "lowest_plasma_frequency_eV": 3.03, "highest_plasma_frequency_eV": 3.26, "resistivity_times_mean_free_path_along_best_axis_1e-16_ohm_m2": 20.9, "resistivity_times_mean_free_path_along_worst_axis_1e-16_ohm_m2": 29.3, "spin_polarisation_of_current_percent": -5}, "structure": {"cell": {"a": 3.722, "c": 21.295}, "sites": [["La", "1a", 0, 0, 0], ["La", "2g", 0, 0, 0.2086], ["La", "2g", 0, 0, 0.4169], ["Cu", "1d", 0.5, 0.5, 0.5], ["In", "2h", 0.5, 0.5, 0.1047], ["In", "2h", 0.5, 0.5, 0.3139]], "relaxed_in": "r²SCAN", "starting_structure": "a calculated one from the Alexandria database"}, "ground_state": {"method": "r²SCAN", "program": "dft", "energy_above_hull_meV_per_atom": 38, "magnetic_order": "ferrimagnetic", "kind_of_order_is_decided_in_this_method": false}, "notes_on_the_results": {"notes": ["The plasma frequency is 3.26 eV in the ab plane and 3.03 along c, with a root mean square of 3.19.", "The resistivity times λ is 20.9 × 10⁻¹⁶ Ω m² in the ab plane and 29.3 along c, with a harmonic mean of 23.1.", "The mean plasma frequency is 2.19 eV for the majority spin and 2.31 eV for the minority spin, which add in squares. In these sums the two spins have 0.41 and 0.39 states per eV and atom, with root-mean-square velocities of 3.62 and 3.94 × 10⁵ m/s. With one relaxation time, the current's spin polarisation is 5%, in favour of the minority spin.", "The remaining notes are on the crystal's structure and ground state.", "The magnetic order is undecided, since the lowest states are too close to rank with confidence. DFT often gives a metal weak moments that the real one lacks, so this one's may not be real."]}, "run_times": {"this_property": ["r²SCAN single point with band energies, 7 runs (10 atoms, 507 k-points, spin-polarised): from 35 s (bands at 45 k-points) to 93 s (bands at 320 k-points) on 16 vCPUs (AMD EPYC), summing to 7.9 min.", "BoltzTraP2, band interpolation and Boltzmann transport, 4 runs (10 atoms, 20 bands): from 7 s (45 irreducible k-points) to 14 s (497 irreducible k-points) on 4 vCPUs (AMD EPYC), summing to 40 s.", "Together these used 2.1 vCPU-hours."]}}